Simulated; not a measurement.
{"formula": "Tl2Pm2US6", "space_group": "C2/m", "property": "refractive index and optical absorption", "method": {"name": "r²SCAN+rVV10 by independent particles, moved to HSE06's gap, without excitons, local fields, phonons or spin–orbit coupling", "program": "Our DFT code (and our DFT code for the ground state's spin–orbit coupling)", "known_error": "We have no test on magnets or with 4f electrons held in the core, and in our tests on 54 other crystals with direct gaps over 1.2 eV, it missed the refractive index measured below the gap by 3% on average."}, "notes": ["Spin–orbit coupling, which is left out, splits a partly filled f shell, and may change the gap and this spectrum markedly.", "The onsets share the error of HSE06's gap. We have no test on such magnets, and in our tests on four magnetic dioxides of actinides HSE06 missed the measured gap by 0.3 eV on average.", "The remaining notes are on the crystal's structure and ground state.", "Pm is calculated as trivalent, with its 4f electrons held in the core, so their moment and levels are left out. Its PAW file is pslibrary's, regenerated with an added f projector that was set by agreement with VASP.", "A partly filled 5f shell has several states in r²SCAN, and a calculation can end in one that is up to 0.1 eV per atom above the lowest, with another gap and another ranking of the magnetic orders.", "The ground state's moments on uranium are the spins alone, without the orbital moments that spin–orbit coupling brings. The real moments on uranium, and their order, may be quite different, or they may vanish.", "r²SCAN puts the filled 5f levels of uranium too high and the empty ones too low, so the real gap may be much wider than r²SCAN's.", "With spin–orbit coupling a gap in r²SCAN+rVV10 is usually too narrow, so it needn't be nearer the real one than the gap without.", "r²SCAN+rVV10 can choose the wrong magnetic order, or give one to a crystal that really has none."], "caution": "The crystal's structure or ground state is in some doubt; see the notes after the results.", "values": {"refractive_index_at_long_wavelengths": 2.31, "electronic_permittivity": 5.34, "refractive_index_at_589_nm": 2.42, "refractive_index_at_589_nm_by_polarisation": {"perpendicular to the ab plane": 2.36, "at 3° from a": 2.43, "nearly perpendicular to the ac plane": 2.46}, "birefringence_at_long_wavelengths": 0.073, "birefringence_at_589_nm": 0.098, "abbe_number": null, "onset_of_direct_absorption_at_1_per_μm_eV": 2.65, "onset_above_band_gap_eV": 0.17, "onset_of_direct_absorption_at_10_per_μm_eV": 4.26, "direct_absorption_at_589_nm_per_μm": 0, "efficiency_of_an_ideal_solar_cell_0.5_μm_thick_by_direct_absorption_percent": 5.5}, "structure": {"cell": {"a": 7.074, "b": 12.269, "c": 7.778, "beta": 108.03}, "sites": [["Tl", "4g", 0, 0.1691, 0], ["Pm", "4h", 0, 0.3334, 0.5], ["U", "2c", 0, 0, 0.5], ["S", "4i", 0.251, 0, 0.2986], ["S", "8j", 0.228, 0.1625, 0.7001]], "relaxed_in": "r²SCAN+rVV10", "starting_structure": "a calculated one from the Alexandria database"}, "ground_state": {"method": "r²SCAN+rVV10", "program": "Our DFT code, and our DFT code for spin–orbit coupling", "energy_above_hull_meV_per_atom": 57, "magnetic_order_without_4f_moments": "antiferromagnetic", "kind_of_order_is_decided_in_this_method": false}, "notes_on_the_results": {"notes": ["Every transition is moved up by 1.68 eV, which makes the least direct gap 2.52 eV, as in HSE06. The band gap in HSE06 is 2.48 eV, and without phonons nothing is absorbed between the two.", "The transition across r²SCAN+rVV10's least direct gap is forbidden or nearly so: its Kane energy 2|p|²/m is under 0.01 eV. The first transition at that point whose mean Kane energy is 1 eV or more lies 2.82 eV higher.", "Some polarisation reaches 1 per μm at 2.63 eV, and each has done so by 2.94 eV. But they don't all reach it at once until 3.34 eV.", "Up to 10 eV, the mean ε₂, smoothed by 0.1 eV, has peaks of 0.83 at 3.5 eV and 9.9 at 6.8 eV.", "The mean index rises by 0.1008 from 656 to 486 nm, for an Abbe number of 14.0, which doesn't count, since the crystal absorbs at or near those wavelengths.", "The mean indices, the absorption, its onsets and the efficiency are from n and k averaged over the three principal polarisations, whose permittivities are the eigenvalues of the complex tensor. The electronic permittivity is the mean of those eigenvalues in the static limit, and so needn't be the mean index squared.", "Sunlight (AM1.5G) offers 6.4 mA/cm² above the band gap of 2.48 eV, of which a film 500 nm thick on a mirror, with no reflection at its front, absorbs 2.8. With only the radiative loss of a perfect absorber with that gap, a film's efficiency would be 5.5%. That is as uncertain as the absorption near the edge.", "The shift exceeds the gap that it corrects, so the strength of the absorption near the edge is uncertain. Where that absorption is strong, the index is uncertain too, even at long wavelengths. In a magnet one shift for all transitions is crude, and those within an ion's own shell, which colour many such crystals, are missing. Its magnetic order, with its orbitals, has less symmetry than the given structure, and so adds to any difference between polarisations. Domains, or warmth, would average that part out. With Tl and uranium, spin–orbit coupling could lower the edge by anything from almost nothing to about 1.2 eV, and no value from this spectrum is corrected for that. If p, d or f levels of Tl and uranium form a band edge, spin–orbit coupling mixes them, which can brighten a weak or forbidden transition, though not one that parity forbids, and can shrink the spread between polarisations. The 4f electrons of Pm are held in the core, so every transition from or to them is missing, and the real crystal can absorb light below these onsets. r²SCAN+rVV10 misplaces the f levels of uranium, so the transitions from or to them are unreliable.", "The remaining notes are on the crystal's structure and ground state.", "The magnetic order is undecided, since the lowest states are too close to rank with confidence.", "The gap depends on the order: in r²SCAN+rVV10 and on the same k-points, another state, with a net moment of 2.0 μB per formula unit, has a gap that is 0.13 eV narrower.", "In its magnetic order, a distortion strains the crystal by up to 0.3%, which is averaged out in the structure that is given.", "The earlier builds can't add it with PAW files that hold 4f electrons in the core. The runs started from the ground state's moments, but not from its filling of the f orbitals, and may have ended in another. The two runs' gaps are 0.80 eV with the coupling and 0.91 eV without it, and the gap that is given adds that change to the ground state's own. The run with the coupling was started afresh, and also from the state without it. The starts ended within 0.1 meV per atom of each other, and the first is given. The spins' common axis was held where it started, and another may be lower in energy."]}, "run_times": {"this_property": ["Our DFT code, HSE06 single point with band energies, 2 runs (22 atoms, 18 k-points, bands at 6 k-points, spin-polarised): 25 to 28 min each on 32 vCPUs.", "Our DFT code, PBEsol+U single point, 2 runs (22 atoms, 4 k-points, spin-polarised): 15 s to 6.3 min each on 4 vCPUs (Intel Xeon).", "Our DFT code, PBEsol+U search for the lowest filling of the orbitals (22 atoms, 4 k-points, spin-polarised, light settings): 4.8 min on 4 vCPUs (Intel Xeon).", "Our DFT code, r²SCAN+rVV10 single point with independent-particle optics (22 atoms, 72 k-points, 157 empty bands, k·p interpolation between the k-points, spin-polarised): 30 min on 32 vCPUs (Intel Xeon).", "Our DFT code, r²SCAN+rVV10 single point with independent-particle optics (22 atoms, 72 k-points, 1 k-point for the optics, 79 empty bands, spin-polarised): 5.2 min on 16 vCPUs (AMD EPYC).", "Together these used 46 vCPU-hours."]}}